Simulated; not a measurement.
{"formula": "Li2TeO4", "space_group": "P4_122", "property": "electronic permittivity and Born charges", "method": {"name": "HSE06 perturbation theory, with the ions held, on the structure from r²SCAN", "program": "dft", "known_error": "In our tests of HSE06 on 19 crystals without moments, the electronic permittivity was typically 2% from the measured one, and at worst 35% too low."}, "notes": ["The indices and the reflectance, at normal incidence, hold well below the gap and above the vibrations, and the polarisability is by Clausius and Mossotti's relation. A single permittivity is a mean over directions, and the single index and the reflectance follow from the mean electronic permittivity. The principal indices are listed lowest first, and the birefringence is their spread.", "Tensors have x along a and y in the plane of a and b, and a Born tensor is that of the atom at its site's listed position, with a row for each direction of the field. An element's sites are numbered in the structure's order.", "The structure's stability wasn't tested in HSE06.", "The values leave out spin–orbit coupling.", "The remaining notes are on the crystal's structure and ground state.", "The gap in r²SCAN is typically 20 to 30% too narrow, by our tests."], "structure": {"cell": {"a": 6.036, "c": 8.305}, "sites": [["Li", "4a", 0, 0.2076, 0], ["Li", "4c", 0.2455, 0.2455, 0.375], ["Te", "4b", 0.5, 0.2299, 0], ["O", "8d", 0.0309, 0.2683, 0.7446], ["O", "8d", 0.2751, 0.4808, 0.9841]], "relaxed_in": "r²SCAN", "starting_structure": "a calculated one from the Materials Project"}, "values": {"electronic_permittivity": 3.06, "refractive_index": 1.75, "principal_refractive_indices": [1.74, 1.74, 1.77], "birefringence": 0.03, "reflectance_below_the_gap": 0.074, "electronic_polarisability_Å3_per_formula_unit": 7.36, "electronic_permittivity_tensor": [[3.03, 0, 0], [0, 3.03, 0], [0, 0, 3.13]], "born_charges_e": [{"site": "Li1", "mean": 1.05, "tensor": [[1.37, 0, -0.35], [0, 0.76, 0], [-0.17, 0, 1.02]]}, {"site": "Li2", "mean": 1.2, "tensor": [[1.22, -0.06, 0.18], [-0.06, 1.22, -0.18], [-0.04, 0.04, 1.15]]}, {"site": "Te", "mean": 4.45, "tensor": [[4.29, 0, 0.86], [0, 4.24, 0], [1.26, 0, 4.83]]}, {"site": "O1", "mean": -1.59, "tensor": [[-1.75, -0.3, -0.08], [-0.21, -1.62, -0.01], [-0.17, 0.04, -1.39]]}, {"site": "O2", "mean": -1.76, "tensor": [[-1.58, 0.41, -0.29], [0.36, -1.6, 0.21], [-0.51, 0.4, -2.11]]}]}, "ground_state": {"method": "r²SCAN", "program": "dft", "energy_above_hull_meV_per_atom": 0, "magnetic_order": "none"}, "run_times": {"this_property": ["HSE06 single point (28 atoms, 8 k-points): 21 s on 16 vCPUs (Intel Xeon).", "HSE06 DFPT permittivity and Born charges with their ground state (28 atoms, 8 k-points, further k-points of its own for the field's response): 55 s on 16 vCPUs (Intel Xeon).", "Together these used 20 vCPU-minutes."]}}